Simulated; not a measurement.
{"material": "amorphous ZrO₂", "defect": "P in place of Zr", "method": "These results are calculated by density functional theory, in the hybrid HSE06 unless a key names another functional. The film is modelled by 6 periodic cells, with no surface, which were chosen from 12 for a low energy and a wide gap. First the learned potential PET-MAD-S 1.6 quenched them from the melt at about 70 K/ps, with springs to keep hot anions from pairing. r²SCAN then aged each by keeping whichever of over 100 local disturbances lowered it, and r²SCAN+rVV10 relaxed it to zero stress. Plain r²SCAN then relaxed its atoms once more. Each site is a random Zr atom of a cell. The film only relaxes about the defect, and isn't melted or annealed with it, so an impurity that was there during growth may be bonded otherwise. Our plane-wave PAW DFT code relaxed each charge at fixed volume and spin, first in r²SCAN (500 eV) from distorted starts and from the neighbouring charges' structures, and then in HSE06 (450 eV) from the best of those, at Γ. Spin–orbit coupling and zero-point motion are left out. Charged cells have Kumagai and Oba's correction, and vertical levels that of Gake et al., both in our own code, with the film's dielectric constants from perturbation theory in r²SCAN, at Γ in one to three of its cells.", "known_error": "In our tests, mostly on vacancies, H and main-group guests in oxides and nitrides, a site's thermodynamic level in HSE06 moved by 0.05 eV in VASP at the same structures (root mean square), by 0.2 in a cell four times as large, and by 0.2 with 60% more starts, which moved a mean of six sites by 0.1. Most hardly moved, and a few by 1 eV or more. Those starts moved HSE06's vertical levels by 0.4 eV, and formation energies in both HSE06 and r²SCAN by 0.2, apart from two sites in Si₃N₄. Where we compared them, HSE06's gaps of such cells lay from about 1.5 eV under measured ones (SiO₂ and AlN) to about 1 over (Nb₂O₅), so whether a level near an edge is in a real film's gap isn't settled.", "check_against_measurements": "In HSE06, eleven vertical levels in amorphous oxides were 0.9 eV from measured absorption, photoemission and detrapping energies (root mean square), which misses our bar of 0.6, though an absorption also has the attraction that these leave out. The error in a change was 1.2 eV, against 2.1 for predicting none. HSE06's thermodynamic levels in two silicate glasses failed against redox potentials in melts: under 80% of pairs were in order, and changes were worse than predicting none. A melt compensates each charge and these cells don't, and the errors follow the defect's charge, by about 1 eV for each unit.", "definitions": "A level is the Fermi level at which two relaxed charges are equal in energy, whatever barrier lies between them. A vertical level keeps the atoms of its first charge, and has no attraction between electron and hole. Each method's edges are its own highest filled and lowest empty levels of the same cell with nothing added. They can be tail states, and they and the film's own traps can lie on the miscoordinated atoms that a fast quench leaves. U is the level at which a charge gains an electron less that at which it loses one. It is given only at sites where every carrier is on or beside the defect, and the spin on the P changes in both steps with no bond between anions made or broken, so its mean needn't be the difference of the mean levels. A carrier counts as spread if under about half of it lies in a sphere of 15 atoms' volume. So small a cell can't hold a shallow, hydrogen-like state. A state with no unpaired electron is spin-restricted. Each method has its own state of each charge, which is the lowest that it found, except that one with a spread carrier has to be 0.7 eV lower to count, and one with a carrier trapped elsewhere 0.5 eV. Charges that weren't tried can be lower, as the film itself can trap further carriers. A bond is any contact within 0.45 Å of the covalent radii's sum that no third atom bridges at over 80°. Formation energies have the Fermi level at the method's own valence edge, and exchange atoms with black P and ω-Zr. They leave out what the glass itself gained, where undoing the defect shows a gain. If the P held all the change, its formal valence would be the charge plus 4. An atom's spin or share is that in its Voronoi cell.", "charges_tried": ["+1", "0", "−1"], "site": "5 of 6", "place_angstrom": [6.74, 1.24, 4.27], "bonds_of_the_Zr_that_was_there_in_r2scan": "O at 1.95, O at 2.09, O at 2.13, O at 2.15, O at 2.27, O at 2.41, O at 2.77 Å", "the_host_cells_atoms_by_number_of_bonds_in_r2scan": {"O": {"2": 2, "3": 42, "4": 27, "5": 1}, "Zr": {"5": 1, "6": 13, "7": 16, "8": 6}}, "structure_before_relaxing_made_from_the_r2scan_host": {"lattice_angstrom": [[11.204, 0.225, 0.148], [0.222, 10.818, -0.21], [0.147, -0.21, 11.094]], "positions_angstrom": {"O1": [10.89, 10.2, 6.5], "O2": [0.36, 4.47, 8.98], "O3": [2.7, 1.7, 4.26], "O4": [1.97, 10.28, 7.81], "O5": [10.08, 2.82, 10.54], "O6": [5.48, 2.83, 4.78], "O7": [5.04, 0.45, 3.21], "O8": [6.17, 8.89, 4.09], "O9": [1.92, 9.09, 10.5], "O10": [4.14, 3.15, 9.76], "O11": [0.84, 1.11, 2.37], "O12": [7.77, 1.85, 2.73], "O13": [2.63, 1.55, 0.39], "O14": [1.19, 3.8, 0.32], "O15": [4.67, 7.08, 9.78], "O16": [3.24, 2.9, 6.46], "O17": [1.28, 7.68, 4.29], "O18": [2.52, 5.21, 7.84], "O19": [7.47, 0.06, 6.06], "O20": [2.7, 5.44, 1.47], "O21": [10.28, 1.81, 4.56], "O22": [6.87, 7.38, 0.7], "O23": [0.3, 4.13, 6.04], "O24": [10.19, 2.56, 7.76], "O25": [10.8, 9.93, 1.43], "O26": [4.38, 7.54, 1.71], "O27": [7.12, 6.85, 3.22], "O28": [11.03, 7.25, 10.78], "O29": [4.79, 0.23, 5.97], "O30": [9.69, 4.94, 4.52], "O31": [9.7, 10.87, 9.05], "O32": [9.7, 5.46, 0.85], "O33": [10.07, 2.91, 2.05], "O34": [9.14, 7.84, 1.9], "O35": [2.51, 10.11, 5.38], "O36": [2.15, 5.13, 4.26], "O37": [9.0, 8.88, 10.55], "O38": [9.23, 0.97, 0.76], "O39": [6.36, 2.26, 7.9], "O40": [8.51, 8.19, 6.68], "O41": [6.8, 10.05, 9.03], "O42": [8.43, 10.26, 3.4], "O43": [9.81, 7.74, 4.38], "O44": [4.18, 0.34, 8.48], "O45": [7.2, 5.64, 5.64], "O46": [0.42, 6.78, 6.59], "O47": [3.89, 7.79, 4.62], "O48": [4.35, 9.53, 10.66], "O49": [1.83, 1.82, 8.64], "O50": [10.95, 10.18, 3.94], "O51": [1.6, 7.66, 1.62], "O52": [2.91, 10.03, 2.82], "O53": [8.48, 4.42, 7.31], "O54": [7.82, 2.66, 5.45], "O55": [4.72, 5.53, 3.45], "O56": [4.66, 5.13, 5.95], "O57": [5.74, 7.42, 6.9], "O58": [7.32, 7.23, 9.29], "O59": [0.99, 1.46, 6.32], "O60": [2.79, 7.69, 7.61], "O61": [0.53, 0.34, 10.2], "O62": [7.14, 1.96, 10.75], "O63": [0.31, 8.46, 8.47], "O64": [6.81, 9.99, 0.74], "O65": [9.6, 6.25, 8.82], "O66": [7.54, 4.67, 2.09], "O67": [2.15, 6.25, 10.26], "O68": [5.98, 4.94, 8.21], "O69": [3.77, 3.03, 2.38], "O70": [11.19, 6.23, 2.79], "O71": [7.97, 4.44, 10.28], "O72": [5.27, 4.54, 0.44], "Zr73": [6.42, 3.89, 6.37], "Zr74": [3.07, 7.94, 0.08], "Zr75": [5.82, 5.89, 1.76], "Zr76": [6.13, 8.51, 10.31], "Zr77": [9.62, 4.12, 9.04], "Zr78": [8.42, 3.24, 0.89], "Zr79": [3.2, 1.03, 2.34], "Zr80": [0.26, 2.06, 0.53], "Zr81": [7.96, 0.06, 10.62], "Zr82": [11.11, 0.8, 8.26], "Zr83": [11.08, 8.49, 2.81], "Zr84": [0.84, 6.49, 8.65], "Zr85": [8.92, 6.85, 10.73], "Zr86": [10.99, 9.47, 10.43], "Zr87": [6.07, 3.49, 9.68], "Zr88": [9.68, 0.8, 2.75], "Zr89": [4.27, 6.28, 7.85], "Zr90": [3.67, 3.69, 4.51], "Zr91": [6.09, 0.3, 7.6], "Zr92": [0.67, 5.75, 0.69], "Zr93": [7.34, 8.83, 2.36], "Zr94": [0.93, 0.61, 4.47], "Zr95": [1.55, 3.49, 7.53], "Zr96": [9.26, 9.5, 5.44], "Zr97": [7.84, 6.55, 7.5], "Zr98": [3.29, 3.73, 0.51], "Zr99": [2.96, 0.88, 6.88], "Zr100": [2.69, -0.08, 9.9], "Zr101": [9.7, 3.31, 5.79], "Zr102": [1.42, 8.63, 6.53], "Zr103": [9.01, 5.92, 2.86], "Zr104": [5.75, 6.85, 4.9], "Zr105": [2.85, 6.77, 3.14], "Zr106": [4.32, 9.78, 4.24], "Zr107": [0.25, 5.83, 4.84], "P108": [6.74, 1.24, 4.27]}}, "gap_in_hse06_ev": 5.26, "gap_in_r2scan_ev": 4.09, "levels": [{"charges": "+1/0", "above_valence_edge_in_hse06_ev": 4.75, "below_conduction_edge_in_hse06_ev": 0.51, "above_valence_edge_in_r2scan_ev": 3.81}, {"charges": "0/−1", "above_valence_edge_in_hse06_ev": 2.66, "below_conduction_edge_in_hse06_ev": 2.6, "above_valence_edge_in_r2scan_ev": 1.93}, {"charges": "+1/−1", "above_valence_edge_in_hse06_ev": 3.7, "below_conduction_edge_in_hse06_ev": 1.56, "above_valence_edge_in_r2scan_ev": 2.87}], "vertical_levels": [{"from_charge": "0", "to_charge": "+1", "above_valence_edge_in_hse06_ev": 0.32, "below_conduction_edge_in_hse06_ev": 4.94}, {"from_charge": "0", "to_charge": "−1", "above_valence_edge_in_hse06_ev": 4.23, "below_conduction_edge_in_hse06_ev": 1.03}, {"from_charge": "−1", "to_charge": "0", "above_valence_edge_in_hse06_ev": 1.23, "below_conduction_edge_in_hse06_ev": 4.03}], "u_by_charge_in_hse06_ev": {"0": -2.08}, "states_in_hse06": [{"charge": "+1", "unpaired_electrons": 0, "lowest_of_the_charges_tried_at_fermi_levels": "below 3.70 eV", "formation_energy_in_r2scan_ev": 2.28, "correction_included_in_hse06_ev": -0.1, "bonds_of_the_added_P": "O at 1.50, O at 1.54, O at 1.55, O at 1.56 Å", "unpaired_electrons_tried_in_either_method": [0], "starts": {"HSE06": 1, "r²SCAN": 8}, "largest_force_ev_per_angstrom": 0.023, "relaxed_positions_of_atoms_that_moved_over_0.15_angstrom": {"O2": [0.37, 4.32, 8.91], "O5": [10.04, 3.0, 10.65], "O6": [5.7, 3.02, 4.4], "O7": [4.81, 0.1, 2.89], "O9": [1.9, 9.25, 10.63], "O11": [0.66, 1.08, 2.34], "O12": [7.5, 1.74, 2.89], "O14": [1.27, 3.81, 0.56], "O19": [7.72, -0.05, 6.43], "O20": [3.06, 5.59, 1.25], "O22": [6.71, 7.49, 0.65], "O26": [4.27, 7.77, 1.77], "O27": [6.91, 6.78, 3.05], "O28": [10.86, 6.78, 10.91], "O32": [8.77, 5.4, 1.17], "O33": [9.88, 2.92, 2.1], "O40": [8.65, 8.09, 6.66], "O42": [8.55, 10.06, 3.39], "O43": [9.79, 7.56, 4.38], "O52": [2.62, 10.14, 3.02], "O54": [7.89, 2.93, 5.1], "O60": [3.03, 7.83, 7.5], "O61": [0.52, 0.5, 10.23], "O63": [0.38, 8.37, 8.64], "O66": [7.41, 4.15, 2.9], "O67": [2.04, 6.42, 10.21], "O70": [11.05, 6.17, 2.66], "O71": [7.95, 4.45, 10.12], "O72": [5.5, 4.44, 0.53], "Zr75": [5.47, 6.1, 1.61], "Zr78": [8.34, 3.38, 0.86], "Zr80": [0.16, 2.13, 0.65], "Zr84": [0.62, 6.38, 8.71], "Zr85": [8.78, 6.83, 10.8], "Zr86": [11.0, 9.62, 10.48], "Zr92": [0.88, 5.79, 0.75], "Zr95": [1.72, 3.53, 7.51], "Zr101": [9.9, 3.25, 5.8], "Zr103": [8.85, 5.99, 3.11], "P108": [7.12, 2.9, 3.76]}}, {"charge": "0", "unpaired_electrons": 1, "carriers": "on or beside the defect", "formation_energy_in_r2scan_ev": 6.09, "bonds_of_the_added_P": "O at 1.50, O at 1.56, O at 1.57 Å", "atoms_with_most_spin": [{"atom": "P108", "spin": 0.58}, {"atom": "O12", "spin": 0.12, "from_the_added_atom_angstrom": 1.5, "bonds": "P at 1.50, Zr at 2.47, Zr at 2.62 Å"}], "unpaired_electrons_tried_in_either_method": [1], "starts": {"HSE06": 1, "r²SCAN": 16}, "largest_force_ev_per_angstrom": 0.027, "relaxed_positions_of_atoms_that_moved_over_0.15_angstrom": {"O6": [5.63, 2.94, 4.53], "O7": [4.83, 0.24, 3.01], "O12": [7.58, 2.01, 2.95], "O19": [7.67, -0.13, 6.47], "O38": [8.99, 1.06, 0.94], "O40": [8.63, 8.05, 6.63], "O42": [8.58, 10.13, 3.41], "O52": [2.66, 10.16, 3.03], "P108": [6.87, 2.02, 4.28]}}, {"charge": "−1", "unpaired_electrons": 0, "carriers": "on or beside the defect", "lowest_of_the_charges_tried_at_fermi_levels": "above 3.70 eV", "formation_energy_in_r2scan_ev": 8.02, "correction_included_in_hse06_ev": 0.25, "bonds_of_the_added_P": "O at 1.57, O at 1.67, O at 1.69 Å", "unpaired_electrons_tried_in_either_method": [0, 2], "starts": {"HSE06": 1, "r²SCAN": 19}, "largest_force_ev_per_angstrom": 0.026, "relaxed_positions_of_atoms_that_moved_over_0.15_angstrom": {"O6": [5.66, 3.04, 4.53], "O7": [4.77, 0.13, 2.9], "O12": [7.66, 2.08, 2.97], "O19": [7.71, -0.17, 6.55], "O38": [8.98, 1.05, 0.94], "O40": [8.66, 8.01, 6.63], "O42": [8.58, 10.12, 3.42], "O52": [2.6, 10.14, 3.03], "P108": [6.85, 1.86, 4.3]}}]}